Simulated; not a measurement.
{"step": "OH* → H* + O*", "face": "Co(0001)", "about": "Part of a network of reactions for the thermal atomic layer deposition of Co on itself. The slab was cut from the crystal at rev-vdW-DF2's lattice (a = 2.478, c = 4.003 Å), and is 6.0 Å thick, with its lowest 50% of atoms held. It's a magnet in rev-vdW-DF2, with up to 1.7 μB on an atom, and the learned potentials that proposed its structures take no spin. In rev-vdW-DF2's tests of this slab with Cl, CO and an adatom, a finer k-mesh than the energies' moved an energy of adsorption by up to 0.02 eV (1.2%), a wider cell (where the site was the same) by 0.01 eV (0.7%), and more held layers by 0.02 eV (0.9%), where the percentages are of those energies' mean size. r²SCAN+rVV10 makes the clean slab a stronger magnet than rev-vdW-DF2 does (1.80 μB an atom against 1.67), and can stand apart on it: counted from CH₄ and H₂, it puts a C atom 0.67 eV higher, against at most 0.13 on the pure metals without spin.", "method": "Plane-wave PAW DFT in our DFT code. rev-vdW-DF2 made the structures and vibrations, from starts that learned potentials proposed, and r²SCAN+rVV10, optB88-vdW and RPBE are single points on those structures. optB88-vdW is close kin to rev-vdW-DF2, so their agreement shows little, and RPBE has no dispersion, so it binds large fragments too weakly. A star marks what is adsorbed. Each fragment is alone in its cell on a clean face, where a film that grows is crowded and rough. Energies are electronic, with no zero-point energy unless they say so. The slab is Co64, with its lowest 32 atoms held, in a cell of 0.85 nm² by 22.5 Å, with a dipole correction. Its k-mesh is 2×2 shifted for structures and 3×3 shifted for energies, which are extrapolated from a Gaussian smearing of 0.2 eV. Each energy had a search for lower electronic states. rev-vdW-DF2's also tested for a magnet, and the other methods have spin only where it found one. Wavenumbers are with the slab held still, so by the reduced mass the stretch of a bond to one of its atoms is too low, by up to about half where that atom is much the lighter. Reactants and products are each at their lowest found, and apart, from runs that aren't among those timed here. Atoms count as bonded within 1.22 times the sum of their covalent radii plus 0.1 Å, and hollows of different stacking aren't told apart.", "search": "The learned potential PET-MAD began 18 scans and 40 guesses with the bonds half made, and refined the lowest, which it also tried at 24 other places. Another learned potential climbed from 32 copies of the lowest tops. DFT tried 4 of the lowest paths, and a lower one may exist. Moves between sites and conformers are taken to be faster than the step. One calculator jumped between all these structures, which is the likely cause of any warning on its trajectory's energy.", "known_errors": ["Against 15 barriers of small molecules on Ru, Rh, Ir and NiAl, derived from measurements (three are those of functionals that match molecular beams, one of them RPBE), the mean absolute error was 0.41 eV (46% of the mean size) in rev-vdW-DF2, 0.50 (55%) in r²SCAN+rVV10, 0.35 (39%) in optB88-vdW and 0.16 (18%) in RPBE. On average rev-vdW-DF2 put the 7 from the gas 0.56 eV (77%) too low, the 5 splittings on the surface 0.29 eV (31%) too low and the 3 recombinations 0.28 eV (22%) too high. In rev-vdW-DF2, 29 differences between them of over 0.2 eV (0.87 on average) were 58% off, and 86% had the right sign. So rev-vdW-DF2 missed our pass mark (0.2 eV and 25%, with differences under 50% off and 85% right in sign). RPBE met it. Trends between faces are barely tested. No measured case had a halogen, a precursor or a large ligand, or was on Mo or a silicide.", "A random 162 steps were searched again on PET-MAD alone, about three times as hard and from another seed. In rev-vdW-DF2 its top was over 0.1 eV lower (about 14% of a typical barrier) in 24, and that much higher in 11. Only 10 of the lower ones were converged saddles that lead to the products, and those were at most 0.5 eV lower.", "As a test of the program alone, VASP made r²SCAN+rVV10 single points on the same structures for 1099 steps of smaller fragments without spin. Its barriers differed from our DFT code's by a mean 0.004 eV (0.6% of their mean size), and by at most 0.03."], "outcome": "The top is a saddle that was converged on DFT's forces, with a negative curvature along its mode. DFT relaxations from its two sides gave the structures before and after it. Those could stop at 0.05 eV/Å, so either may be a shelf and no true minimum.", "top_above_the_reactants_eV": {"rev-vdW-DF2": 1.0, "r²SCAN+rVV10": 1.14, "optB88-vdW": 1.06, "RPBE": 1.03, "range": "0.14 eV, 13% of their mean size (0.14 eV without RPBE)"}, "reaction_energy_eV": {"rev-vdW-DF2": -0.31, "r²SCAN+rVV10": -0.12, "optB88-vdW": -0.29, "RPBE": -0.24, "range": "0.19 eV, 79% of their mean size (0.19 eV without RPBE)", "signs": "agree"}, "rates": {"about": "By transition-state theory, at kT/h over the highest in free energy of the top and the two sides, with no tunnelling, diffusion or count of equivalent paths. Where two fragments meet, a constant is per site, and is to be multiplied by both coverages. The adsorbate's atoms vibrate harmonically on a rigid slab, with imaginary modes and those under 50 cm⁻¹ raised to that, which understates the entropy of what is loosely bound.", "°C": [200, 300, 400], "forward": {"rev-vdW-DF2_zero_point_change_to_the_top_eV": -0.19, "rev-vdW-DF2_prefactor_over_the_top_at_300_°C_per_s": "8.2e+12", "log10_rate_constant_per_s": {"rev-vdW-DF2": [4.2, 5.7, 6.8], "r²SCAN+rVV10": [2.7, 4.5, 5.8], "optB88-vdW": [3.6, 5.2, 6.4], "RPBE": [3.9, 5.5, 6.6], "range": [1.5, 1.2, 1.0], "range_without_RPBE": [1.5, 1.2, 1.0]}}, "backward": {"rev-vdW-DF2_zero_point_change_to_the_top_eV": -0.09, "rev-vdW-DF2_prefactor_over_the_top_at_300_°C_per_s": "2.1e+13", "log10_rate_constant_per_s": {"rev-vdW-DF2": [0.2, 2.6, 4.3], "r²SCAN+rVV10": [0.7, 3.0, 4.6], "optB88-vdW": [-0.2, 2.3, 4.0], "RPBE": [0.6, 2.9, 4.6], "range": [0.9, 0.7, 0.6], "range_without_RPBE": [0.9, 0.7, 0.6]}}}, "in_rev-vdW-DF2": {"apart": {"OH*": "O to 3 Co", "H*": "H to 3 Co", "O*": "O to 3 Co"}, "along_the_path": {"before": {"eV_against_the_top_on_the_structures_mesh": -1.0, "parting_O1–H2_Å": 0.97, "bonded": "O to 3 Co"}, "top": {"eV_against_the_top_on_the_structures_mesh": 0.0, "parting_O1–H2_Å": 1.31, "bonded": "O to 3 Co; H to 1 Co"}, "after": {"eV_against_the_top_on_the_structures_mesh": -1.17, "parting_O1–H2_Å": 2.7, "bonded": "O to 3 Co; H to 3 Co"}}, "at_the_top": {"bonds_to_the_slab_Å": {"O1–Co(s)": [1.93, 1.96, 1.97], "H2–Co(s)": [1.82]}, "bader_charge_e": -0.79, "bader_charges_e": {"O1": -0.94, "H2": 0.14}, "work_function_eV": {"clean": 5.21, "with_it": 5.32}, "d_band_centre_of_the_bonded_atoms_when_clean_eV": -1.39, "moment_of_the_cell_μB": {"clean": 106.89, "with_it": 106.6}, "largest_move_of_a_slab_atom_Å": 0.11, "wavenumbers_cm-1": "1253i 262 293 460 467 1096", "structure_Å": "O1 0.00 0.00 1.32; H2 0.03 -1.30 1.18; Co(s) 1.33 -0.69 0.05; Co(s) 0.00 1.48 0.08; Co(s) -1.32 -0.69 0.05"}}, "run_times": ["a search for a fragment's poses with the learned potential PET-MAD (66 atoms): 75 s on 16 vCPUs (AMD EPYC).", "a search for a step's saddles with the learned potential PET-MAD (66 atoms): 344 s on 16 vCPUs (Intel Xeon).", "rev-vdW-DF2 search for a saddle and its ends in our DFT code, with the learned potential PET-MAD choosing the steps, 2 runs (66 atoms): 696 to 1,098 s each on 16 vCPUs (AMD EPYC).", "rev-vdW-DF2 relaxation of a slab in our DFT code (64 atoms): 82 s on 16 vCPUs (Intel Xeon).", "rev-vdW-DF2 single point on a slab in our DFT code, with a search for lower electronic states, 3 runs (64 to 66 atoms): 126 to 294 s each on 16 vCPUs (AMD EPYC, Intel Xeon).", "r²SCAN+rVV10 single point on a slab in our DFT code, with a search for lower electronic states, 2 runs (64 to 66 atoms): 241 to 388 s each on 16 vCPUs (AMD EPYC, Intel Xeon).", "optB88-vdW single point on a slab in our DFT code, with a search for lower electronic states, 2 runs (64 to 66 atoms): 185 to 277 s each on 16 vCPUs (Intel Xeon).", "RPBE single point on a slab in our DFT code, with a search for lower electronic states, 2 runs (64 to 66 atoms): 94 to 124 s each on 16 vCPUs (AMD EPYC).", "searches for saddles and their ends with a learned potential, and not DFT (66 atoms): 15 s on one shared H100.", "rev-vdW-DF2 force constants of an adsorbate by finite differences in our DFT code (66 atoms): 320 s on 16 vCPUs (Intel Xeon)."]}